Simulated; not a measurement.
{"formula": "Tl2CuAuCl6", "space_group": "I4/mmm", "property": "refractive index and optical absorption", "method": {"name": "r²SCAN with spin–orbit coupling, by independent particles, with the shift that would give HSE06's gap without the coupling, and without excitons, local fields or phonons", "program": "dft", "known_error": "In our tests it missed 15 measured gaps of compounds of Tl, Pb or Bi by 0.4 eV on average, mostly too low, and eight refractive indices were 4% too high."}, "notes": ["Each transition is smeared by 0.1 eV, which limits how well an onset is placed.", "In our tests on five halides of Tl or Pb, HSE06's gap with the coupling was 0.4 to 1.0 eV narrower than the measured one.", "The remaining notes are on the crystal's structure and ground state.", "r²SCAN binds monovalent Cu in halides too weakly against divalent Cu and the metal, by 0.3 to 0.5 eV for each Cu atom in our tests against measurement. So it makes the real CuCl, CuBr and CuI unstable, and halides with less Cu too stable.", "The ground state's two gaps alone don't show whether spin–orbit coupling has inverted the bands.", "r²SCAN+rVV10 puts Cu's and Ag's filled d levels too high, so such a compound's gap is typically 1 to 2 eV too narrow, and can close."], "caution": "Some of these results are doubtful; see the notes after them.", "structure": {"cell": {"a": 6.913, "c": 10.37}, "sites": [["Tl", "4d", 0, 0.5, 0.25], ["Cu", "2a", 0, 0, 0], ["Au", "2b", 0, 0, 0.5], ["Cl", "4e", 0, 0, 0.2124], ["Cl", "8h", 0.2589, 0.2589, 0]], "relaxed_in": "r²SCAN+rVV10", "starting_structure": "a calculated one from the Alexandria database"}, "values": {"refractive_index_at_long_wavelengths": 3.9, "electronic_permittivity": 16.6, "refractive_index_at_589_nm": 1.41, "refractive_index_at_589_nm_by_polarisation": {"across c": 0.81, "along c": 2.62}, "birefringence_at_long_wavelengths": 2.463, "birefringence_at_589_nm": 1.808, "abbe_number": null, "onset_of_direct_absorption_at_1_per_μm_eV": 0.62, "onset_above_band_gap_eV": 0.12, "onset_of_direct_absorption_at_10_per_μm_eV": 0.67, "direct_absorption_at_589_nm_per_μm": 35, "efficiency_of_an_ideal_solar_cell_0.5_μm_thick_by_direct_absorption_percent": 13.8}, "ground_state": {"method": "r²SCAN+rVV10", "program": "dft", "energy_above_hull_meV_per_atom": 6, "magnetic_order": "none"}, "notes_on_the_results": {"notes": ["Every transition is moved up by 0.42 eV, which without the coupling would make the least direct gap 0.60 eV, as in HSE06. The coupling widens r²SCAN's least direct gap by 0.03 eV, to 0.20 eV, which the shift makes 0.62 eV. It widens r²SCAN's band gap by 0.02 eV, and the same change turns the 0.48 eV in HSE06 into 0.50 eV.", "Some polarisation reaches 1 per μm at 0.62 eV, and at 0.92 eV all of them do, a spread of 0.30 eV. By axis, it is first reached at 0.62 eV across c and 0.92 eV along c.", "Up to 8 eV, the mean ε₂, smoothed by 0.1 eV, has peaks of 17 at 0.9 eV, 16 at 1.5 eV, 5.2 at 5.6 eV and 4.4 at 7.9 eV.", "Light of 589 nm lies above the direct gap, so the index there is the real part of a complex one, which we haven't tested and which can change fast with the wavelength. The mean index doesn't rise from 656 nm to 486, where it is 1.66 and 1.07, so it has no Abbe number.", "The mean indices, the absorption, its onsets and the efficiency are from n and k averaged over the three principal polarisations, whose permittivities are the eigenvalues of the complex tensor. The electronic permittivity is the mean of those eigenvalues in the static limit, and so needn't be the mean index squared. At 589 nm the three polarisations have indices of 0.81, 0.81 and 2.62, and coefficients 4πk/λ of 49, 49 and 5.3 per μm. Where the polarisations differ much, a real film or powder can be far from their mean, depending on its grains' size and orientation. For the first and second polarisations, ε₁ is negative, and a flat face would reflect 62% of the light, so the coefficient says how fast light dies away inside the crystal, and not how much of a beam is absorbed. Strong transitions at lower photon energies push at least one polarisation's ε₁ near or below zero there. Local fields and those transitions' lifetimes would move and weaken that resonance, so the values at this wavelength are only rough.", "Sunlight (AM1.5G) offers 66.7 mA/cm² above the band gap of 0.50 eV, of which a film 500 nm thick on a mirror, with no reflection at its front, absorbs 61.4 by direct transitions. With only the radiative loss of a perfect absorber with that gap, a film's efficiency would be 13.8%. That is as uncertain as the absorption near the edge.", "Without the coupling, by the same functional and shift, absorption would reach 1 per μm at 0.60 eV, which is 0.12 eV above its band gap of 0.48 eV; the spread between polarisations would be 0.31 eV; at 589 nm the absorption would be 36 per μm and the index 1.35; a film's efficiency would be 12.8%.", "The shift exceeds the unshifted direct gap with the coupling, so the strength of the absorption near the edge is uncertain."]}, "run_times": {"this_property": ["r²SCAN single point, 2 runs (10 atoms): 8 s (75 k-points) and 18 s (200 k-points) on 4 vCPUs (Intel Xeon).", "r²SCAN single point with band energies, 3 runs (10 atoms, 5×5×5 k-mesh): from 11 s (bands at 15 k-points) to 25 s (bands at 60 k-points) on 4 vCPUs (Intel Xeon), summing to 53 s.", "HSE06 single point with band energies, 3 runs (10 atoms, 75 k-points): from 13 s (bands at 4 k-points) to 55 s (bands at 11 k-points) on 16 vCPUs, summing to 1.8 min.", "HSE06 single point (10 atoms, 75 k-points): 28 s on 16 vCPUs (Intel Xeon).", "r²SCAN+SOC single point with band energies (10 atoms, 75 k-points, with a search for the band edges over many further k-points): 23 s on 16 vCPUs (Intel Xeon).", "r²SCAN+SOC ground state and band symmetries (10 atoms, 4×4×4 k-mesh): 35 s on 16 vCPUs (Intel Xeon).", "r²SCAN+SOC single point with independent-particle optics (10 atoms, 6×6×6 k-mesh, 18×18×18 k-mesh for the optics, 198 bands): 18 min on 16 vCPUs (Intel Xeon).", "r²SCAN single point with independent-particle optics (10 atoms, 6×6×6 k-mesh, 18×18×18 k-mesh for the optics, 99 bands): 1.8 min on 16 vCPUs (Intel Xeon).", "r²SCAN single point with independent-particle optics (10 atoms, 5×5×5 k-mesh, 99 bands, k·p interpolation between the k-points): 36 s on 4 vCPUs (Intel Xeon).", "Together these used 6.2 vCPU-hours."]}}